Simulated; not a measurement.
{"formula": "C6H9ClN2O6S", "space_group": "P2_1", "property": "electric field gradients and quadrupole couplings", "method": {"name": "r²SCAN+rVV10", "program": "dft", "known_error": "In our tests on 74 crystals, 83 quadrupole couplings of various elements lay typically 10% from the measured ones, and within 25% four times in five, though small ones can be far off."}, "notes": ["The gradients are for atoms at rest. Vzz is the tensor's principal value of largest size. A coupling is the size of eQVzz/h, for the isotope's tabulated quadrupole moment Q (Stone, IAEA, INDC(NDS)-0833, 2021). A site's number counts its element's sites in the structure's order.", "Our tests had no ²H, and no ¹⁴N in a molecule. Where water or a CH₃, NH₃ or NH₄ group turns, a measured coupling is an average, and can be far smaller.", "The remaining notes are on the crystal's structure and ground state.", "In a crystal of molecules, the gap in r²SCAN+rVV10 was typically 35 to 45% narrower than by G₀W₀ in our tests."], "values": {"sites": {"C1": {"Vzz_1e21_V_per_m2": 3.25, "asymmetry": 0.22}, "C2": {"Vzz_1e21_V_per_m2": 2.96, "asymmetry": 0.21}, "C3": {"Vzz_1e21_V_per_m2": -3.34, "asymmetry": 0.46}, "C4": {"Vzz_1e21_V_per_m2": -2.16, "asymmetry": 0.28}, "C5": {"Vzz_1e21_V_per_m2": 2.84, "asymmetry": 0.22}, "C6": {"Vzz_1e21_V_per_m2": 2.95, "asymmetry": 0.16}, "H1": {"Vzz_1e21_V_per_m2": 2.86, "asymmetry": 0.03, "isotope": "2H", "quadrupole_coupling_size_MHz": 0.198, "highest_NQR_line_MHz": 0.15}, "H2": {"Vzz_1e21_V_per_m2": 3.22, "asymmetry": 0.16, "isotope": "2H", "quadrupole_coupling_size_MHz": 0.223, "highest_NQR_line_MHz": 0.176}, "H3": {"Vzz_1e21_V_per_m2": 2.88, "asymmetry": 0.06, "isotope": "2H", "quadrupole_coupling_size_MHz": 0.199, "highest_NQR_line_MHz": 0.152}, "H4": {"Vzz_1e21_V_per_m2": 2.79, "asymmetry": 0.06, "isotope": "2H", "quadrupole_coupling_size_MHz": 0.193, "highest_NQR_line_MHz": 0.147}, "H5": {"Vzz_1e21_V_per_m2": 2.92, "asymmetry": 0.03, "isotope": "2H", "quadrupole_coupling_size_MHz": 0.202, "highest_NQR_line_MHz": 0.153}, "H6": {"Vzz_1e21_V_per_m2": 3.35, "asymmetry": 0.13, "isotope": "2H", "quadrupole_coupling_size_MHz": 0.232, "highest_NQR_line_MHz": 0.182}, "H7": {"Vzz_1e21_V_per_m2": 2.75, "asymmetry": 0.08, "isotope": "2H", "quadrupole_coupling_size_MHz": 0.19, "highest_NQR_line_MHz": 0.146}, "H8": {"Vzz_1e21_V_per_m2": 2.76, "asymmetry": 0.07, "isotope": "2H", "quadrupole_coupling_size_MHz": 0.191, "highest_NQR_line_MHz": 0.146}, "H9": {"Vzz_1e21_V_per_m2": 2.82, "asymmetry": 0.06, "isotope": "2H", "quadrupole_coupling_size_MHz": 0.195, "highest_NQR_line_MHz": 0.149}, "O1": {"Vzz_1e21_V_per_m2": 19.6, "asymmetry": 0.02, "isotope": "17O", "quadrupole_coupling_size_MHz": 12.1, "highest_NQR_line_MHz": 3.63}, "O2": {"Vzz_1e21_V_per_m2": 12.0, "asymmetry": 0.17, "isotope": "17O", "quadrupole_coupling_size_MHz": 7.42, "highest_NQR_line_MHz": 2.21}, "O3": {"Vzz_1e21_V_per_m2": 12.0, "asymmetry": 0.16, "isotope": "17O", "quadrupole_coupling_size_MHz": 7.45, "highest_NQR_line_MHz": 2.22}, "O4": {"Vzz_1e21_V_per_m2": 19.4, "asymmetry": 0.02, "isotope": "17O", "quadrupole_coupling_size_MHz": 12.0, "highest_NQR_line_MHz": 3.61}, "O5": {"Vzz_1e21_V_per_m2": 19.5, "asymmetry": 0.03, "isotope": "17O", "quadrupole_coupling_size_MHz": 12.1, "highest_NQR_line_MHz": 3.63}, "O6": {"Vzz_1e21_V_per_m2": 19.9, "asymmetry": 0.05, "isotope": "17O", "quadrupole_coupling_size_MHz": 12.3, "highest_NQR_line_MHz": 3.69}, "N1": {"Vzz_1e21_V_per_m2": 2.32, "asymmetry": 0.12, "isotope": "14N", "quadrupole_coupling_size_MHz": 1.15, "highest_NQR_line_MHz": 0.896}, "N2": {"Vzz_1e21_V_per_m2": -8.47, "asymmetry": 0.46, "isotope": "14N", "quadrupole_coupling_size_MHz": 4.19, "highest_NQR_line_MHz": 3.62}, "S": {"Vzz_1e21_V_per_m2": 2.65, "asymmetry": 0.12, "isotope": "33S", "quadrupole_coupling_size_MHz": 4.45, "highest_NQR_line_MHz": 2.23}, "Cl": {"Vzz_1e21_V_per_m2": 0.64, "asymmetry": 0.33, "Vzz_axis": "at 73° to its shortest bond (to O)", "isotope": "35Cl", "quadrupole_coupling_size_MHz": 1.26, "highest_NQR_line_MHz": 0.642}}}, "structure": {"cell": {"a": 4.805, "b": 10.358, "c": 9.669, "beta": 94.26}, "sites": [["C", "2a", 0.0015, 0, 0.4771], ["C", "2a", 0.0703, 0.0321, 0.3446], ["C", "2a", 0.0669, 0.6338, 0.7232], ["C", "2a", 0.2013, 0.5708, 0.4615], ["C", "2a", 0.2731, 0.7043, 0.6638], ["C", "2a", 0.3407, 0.6726, 0.5309], ["H", "2a", 0.0574, 0.2637, 0.1318], ["H", "2a", 0.1096, 0.1258, 0.8041], ["H", "2a", 0.105, 0.9211, 0.5329], ["H", "2a", 0.1734, 0.1127, 0.1093], ["H", "2a", 0.1574, 0.6495, 0.9348], ["H", "2a", 0.1785, 0.7228, 0.1923], ["H", "2a", 0.2285, 0.9781, 0.2954], ["H", "2a", 0.3777, 0.783, 0.7203], ["H", "2a", 0.5014, 0.7258, 0.482], ["O", "2a", 0.1063, 0.3882, 0.9313], ["O", "2a", 0.1622, 0.4048, 0.2622], ["O", "2a", 0.4343, 0.0554, 0.7231], ["O", "2a", 0.4642, 0.8073, 0.9709], ["O", "2a", 0.4716, 0.3426, 0.787], ["O", "2a", 0.4939, 0.0213, 0.059], ["N", "2a", -0.007, 0.6672, 0.8627], ["N", "2a", 0.1002, 0.6313, 0.1856], ["S", "2a", 0.2736, 0.5321, 0.2895], ["Cl", "2a", 0.4057, 0.3891, 0.9222]], "relaxed_in": "r²SCAN+rVV10", "starting_structure": "a measured one from the Crystallography Open Database"}, "ground_state": {"method": "r²SCAN+rVV10", "program": "dft", "energy_above_hull_meV_per_atom": 514, "magnetic_order": "none"}, "notes_on_the_results": {"notes": ["By Löwdin's projections, Cl's p orbital along the axis of Vzz holds 1.01 electrons, and the two across it 1.00 each on average. These counts move charge from anions to cations, so they compare only between sites with like neighbours, and to about 0.03 electron. In our tests an imbalance of under 0.2 electron followed the gradient poorly.", "The remaining notes are on the crystal's structure and ground state.", "Its volume ends 5% smaller than in the measured structure from which it began. The calculation leaves out thermal and zero-point expansion."]}, "run_times": {"this_property": ["r²SCAN+rVV10 single point with electric field gradients (50 atoms, 84 k-points): 17 s on 16 vCPUs (AMD EPYC).", "r²SCAN+rVV10 single point (50 atoms, 84 k-points): 44 s on 16 vCPUs (Intel Xeon).", "Together these used 16 vCPU-minutes."]}}